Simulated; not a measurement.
{"formula": "TlBaO2Br", "space_group": "Cmcm", "property": "spin–orbit splittings at the band edges", "method": {"name": "r²SCAN with spin–orbit coupling", "program": "dft", "known_error": "In our tests on 11 semiconductors with no atom heavier than tellurium, r²SCAN's split-off energies were typically 5% under the measured ones (in Carrier and Wei, arXiv:cond-mat/0403409), while its gaps are usually too narrow, and its spin splittings have had only one test against measurement (Sakano et al., arXiv:1205.3005)."}, "notes": ["The bands, and so the gap, were made self-consistent with spin–orbit coupling, with no atom moved.", "The crystal has an inversion, which with time reversal keeps every level twofold, so no band's spins are split.", "Coordinates of k are in the reciprocal axes of the conventional cell.", "The remaining notes are on the crystal's structure and ground state.", "The gap in r²SCAN is typically 20 to 30% too narrow, by our tests."], "structure": {"cell": {"a": 4.457, "b": 12.402, "c": 8.019}, "sites": [["Tl", "4a", 0, 0, 0], ["Ba", "4c", 0, 0.279, 0.25], ["Br", "4c", 0, 0.5591, 0.25], ["O", "8f", 0, 0.1561, 0.5507]], "relaxed_in": "r²SCAN", "starting_structure": "a calculated one from the Alexandria database"}, "values": {"r²SCAN_gap_without_the_coupling_eV": 2.61, "r²SCAN_gap_with_the_coupling_eV": 2.63, "valence_top_at": "zone-boundary point k = (0, 1, 0)", "conduction_bottom_at": "Γ", "valence_spin_splitting_meV": 0, "valence_spin_splitting_coefficient_α_eV_Å": 0, "conduction_spin_splitting_meV": 0, "conduction_spin_splitting_coefficient_α_eV_Å": 0}, "ground_state": {"method": "r²SCAN", "program": "dft", "energy_above_hull_meV_per_atom": 80, "magnetic_order": "none"}, "notes_on_the_results": {"notes": ["Without the coupling, neither edge is a threefold level that lies clear of the other bands, so no split-off energy is given.", "The remaining notes are on the crystal's structure and ground state.", "The crystal lies 80 meV per atom above another structure of this formula, one from our own calculations in space group C2/m."]}, "run_times": {"this_property": ["r²SCAN+SOC single point with band energies (10 atoms, 48 k-points, with a search for the band edges over many further k-points): 12 s on 16 vCPUs (Intel Xeon)."]}}